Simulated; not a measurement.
{"formula": "GaHfF5", "space_group": "C2/c", "property": "orbital make-up of the electronic states", "method": {"name": "r²SCAN, with Löwdin's projections of the states", "program": "our DFT code", "known_error": "In our tests on 61 crystals, our DFT code and VASP agreed within 0.05 eV on a centre and 1 point on a share nine times in ten, but another choice of orbitals often changes a share by 10 to 60% of itself, and typically moves a centre by 0.1 eV, or by 0.3 for an early metal's d and 0.7 for a metal's p."}, "notes": ["Our DFT code projects the states on free atoms' orbitals, made orthogonal by Löwdin's method, and our own script averages over energy, so counts and shares are approximate.", "A shell's centre is the mean energy of the middle 80% of its filled states, over all its element's atoms, and its marks are the means around their 10% and 90% points. Its count includes its share of the bonds, so a formally empty shell has one too.", "What a shell has below the lowest energy that is counted, as in the 2s bands of N, O and F, is left out, so its count can be short.", "Energies are from the valence-band top, and states are counted down to −12 eV, or −17 for Ga 4s. A shell may have gaps between its marks, so its centre is a mean and needn't be a level. Weight in a distant band can pull a mark far out, and the centre too.", "The shares of the highest filled and the lowest empty state are means over any states that are degenerate with them. Those within 0.3 eV can differ, since a flatter band nearby can outweigh that state.", "The rest of the states lies in shells that aren't named, such as most elements' outer s, or in no orbital, as between the atoms. Most metals' empty p shells aren't projected on, so their neighbours' counts and shares take in part of that weight.", "These states are calculated without spin–orbit coupling, which would split Hf 5d.", "The remaining notes are on the crystal's structure and ground state.", "The gap of a halide in r²SCAN is typically 25 to 35% too narrow, by our tests."], "caution": "The crystal's structure or ground state is in some doubt; see the notes after the results.", "values": {"filled_shells": {"Ga 4s": {"electrons_per_atom": 1.8, "centre_eV": -1.27, "lower_mark_eV": -6.1, "upper_mark_eV": -0.2}, "Ga 4p": {"electrons_per_atom": 0.5, "centre_eV": -3.66, "lower_mark_eV": -6.1, "upper_mark_eV": -0.3}, "Hf 5d": {"electrons_per_atom": 1.4, "centre_eV": -5.46, "lower_mark_eV": -6.9, "upper_mark_eV": -3.8}, "F 2p": {"electrons_per_atom": 5.5, "centre_eV": -4.5, "lower_mark_eV": -6.3, "upper_mark_eV": -3.3}}, "shares_within_0.3_eV_of_the_valence_band_top_percent": {"Ga 4s": 72, "F 2p": 18, "Ga 4p": 6, "Hf 5d": 1, "the rest": 2}, "shares_within_0.3_eV_of_the_conduction_band_bottom_percent": {"Hf 5d": 76, "Ga 4p": 11, "F 2p": 9, "the rest": 3}, "shares_of_the_highest_filled_state_percent": {"Ga 4s": 74, "F 2p": 20, "Ga 4p": 6, "the rest": 1}, "shares_of_the_lowest_empty_state_percent": {"Hf 5d": 55, "Ga 4p": 38, "F 2p": 4, "the rest": 3}}, "structure": {"cell": {"a": 8.236, "b": 7.667, "c": 7.874, "beta": 101.73}, "sites": [["Ga", "4e", 0, 0.4652, 0.25], ["Hf", "4a", 0, 0, 0], ["F", "4e", 0, 0.9165, 0.25], ["F", "8f", 0.0661, 0.2351, 0.0988], ["F", "8f", 0.235, 0.0642, 0.5301]], "relaxed_in": "r²SCAN", "starting_structure": "a calculated one from the Alexandria database"}, "ground_state": {"method": "r²SCAN", "program": "our DFT code", "energy_above_hull_meV_per_atom": 158, "magnetic_order": "none"}, "notes_on_the_results": {"notes": ["The remaining notes are on the crystal's structure and ground state.", "The crystal's relaxation moved far from the starting structure."]}, "run_times": {"this_property": ["Our DFT code, r²SCAN single point with density of states (14 atoms, 100 k-points, 800-point k-mesh for the density of states): 26 s on 16 vCPUs (AMD EPYC)."]}}